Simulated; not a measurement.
{"step": "AlH(N(CH3)3)* → AlH* + N(CH3)3*", "face": "Ir(111)", "about": "Part of a network of reactions for the thermal atomic layer deposition of Ir on itself. The slab was cut from the crystal at rev-vdW-DF2's lattice (a = 3.859 Å), and is 11.1 Å thick, with its lowest 67% of atoms held. In rev-vdW-DF2's tests of this slab with Cl, CO and an adatom, a finer k-mesh than the energies' moved an energy of adsorption by up to 0.02 eV (1.0%), a wider cell (where the site was the same) by 0.05 eV (2.3%), and more held layers by 0.06 eV (2.9%), where the percentages are of those energies' mean size.", "method": "Plane-wave PAW DFT in our DFT code. rev-vdW-DF2 made the structures and vibrations, from starts that learned potentials proposed, and r²SCAN+rVV10, optB88-vdW and RPBE are single points on those structures. optB88-vdW is close kin to rev-vdW-DF2, so their agreement shows little, and RPBE has no dispersion, so it binds large fragments too weakly. A star marks what is adsorbed. Each fragment is alone in its cell on a clean face, where a film that grows is crowded and rough. Energies are electronic, with no zero-point energy unless they say so. The slab is Ir96, with its lowest 64 atoms held, in a cell of 1.03 nm² by 30 Å, with a dipole correction. Its k-mesh is 2×2 shifted for structures and 3×3 shifted for energies, which are extrapolated from a Gaussian smearing of 0.2 eV. Each energy had a search for lower electronic states. rev-vdW-DF2's also tested for a magnet, and the other methods have spin only where it found one. Wavenumbers are with the slab held still, so by the reduced mass the stretch of a bond to one of its atoms is too low, by up to about half where that atom is much the lighter. Reactants and products are each at their lowest found, and apart, from runs that aren't among those timed here. Atoms count as bonded within 1.22 times the sum of their covalent radii plus 0.1 Å, and hollows of different stacking aren't told apart.", "search": "The learned potential PET-MAD began 18 scans and 40 guesses with the bonds half made, and refined the lowest, which it also tried at 24 other places. Another learned potential climbed from 32 copies of the lowest tops. A second search began from a low pose of AlH(N(CH3)3)* that DFT had relaxed, and DFT also tried pulling that apart. DFT tried 2 of the lowest paths, and a lower one may exist. Moves between sites and conformers are taken to be faster than the step. One calculator jumped between all these structures, which is the likely cause of any warning on its trajectory's energy.", "known_errors": ["Against 15 barriers of small molecules on Ru, Rh, Ir and NiAl, derived from measurements (three are those of functionals that match molecular beams, one of them RPBE), the mean absolute error was 0.41 eV (46% of the mean size) in rev-vdW-DF2, 0.50 (55%) in r²SCAN+rVV10, 0.35 (39%) in optB88-vdW and 0.16 (18%) in RPBE. On average rev-vdW-DF2 put the 7 from the gas 0.56 eV (77%) too low, the 5 splittings on the surface 0.29 eV (31%) too low and the 3 recombinations 0.28 eV (22%) too high. In rev-vdW-DF2, 29 differences between them of over 0.2 eV (0.87 on average) were 58% off, and 86% had the right sign. So rev-vdW-DF2 missed our pass mark (0.2 eV and 25%, with differences under 50% off and 85% right in sign). RPBE met it. Trends between faces are barely tested. No measured case had a halogen, a precursor or a large ligand, or was on Mo or a silicide.", "In all 26 whole reactions that were checked against tabulated enthalpies (of metal halides, carbonyls and RuO₄), all four methods put the way from the gaseous precursor to the film too far uphill, by a mean 1.6 to 1.9 eV a molecule (47% to 57% of the mean size). Their spread doesn't show this error, and how it's shared among the steps is unknown.", "A random 162 steps were searched again on PET-MAD alone, about three times as hard and from another seed. In rev-vdW-DF2 its top was over 0.1 eV lower (about 14% of a typical barrier) in 24, and that much higher in 11. Only 10 of the lower ones were converged saddles that lead to the products, and those were at most 0.5 eV lower.", "As a test of the program alone, VASP made r²SCAN+rVV10 single points on the same structures for 1099 steps of smaller fragments without spin. Its barriers differed from our DFT code's by a mean 0.004 eV (0.6% of their mean size), and by at most 0.03."], "outcome": "The top is a saddle that was converged on DFT's forces, with a negative curvature along its mode. DFT relaxations from its two sides gave the structures before and after it. Those could stop at 0.05 eV/Å, so either may be a shelf and no true minimum.", "top_above_the_reactants_eV": {"rev-vdW-DF2": 1.39, "r²SCAN+rVV10": 1.67, "optB88-vdW": 1.28, "RPBE": 1.25, "range": "0.42 eV, 30% of their mean size (0.39 eV without RPBE)"}, "reaction_energy_eV": {"rev-vdW-DF2": 0.46, "r²SCAN+rVV10": 0.55, "optB88-vdW": 0.41, "RPBE": 0.94, "range": "0.53 eV, 90% of their mean size (0.14 eV without RPBE)", "signs": "agree"}, "rates": {"about": "By transition-state theory, at kT/h over the highest in free energy of the top and the two sides, with no tunnelling, diffusion or count of equivalent paths. Where two fragments meet, a constant is per site, and is to be multiplied by both coverages. The adsorbate's atoms vibrate harmonically on a rigid slab, with imaginary modes and those under 50 cm⁻¹ raised to that, which understates the entropy of what is loosely bound.", "°C": [200, 300, 400], "forward": {"rev-vdW-DF2_zero_point_change_to_the_top_eV": -0.09, "rev-vdW-DF2_prefactor_over_the_top_at_300_°C_per_s": "2.1e+13", "log10_rate_constant_per_s": {"rev-vdW-DF2": [-0.6, 1.9, 3.6], "r²SCAN+rVV10": [-3.5, -0.5, 1.6], "optB88-vdW": [0.5, 2.8, 4.4], "RPBE": [1.0, 3.2, 4.7], "range": [4.5, 3.7, 3.1], "range_without_RPBE": [4.0, 3.3, 2.8]}}, "backward": {"rev-vdW-DF2_zero_point_change_to_the_top_eV": -0.05, "rev-vdW-DF2_prefactor_over_the_top_at_300_°C_per_s": "8.4e+13", "log10_rate_constant_per_s": {"rev-vdW-DF2": [4.5, 6.2, 7.4], "r²SCAN+rVV10": [2.4, 4.5, 6.0], "optB88-vdW": [5.1, 6.7, 7.8], "RPBE": [11.2, 11.7, 12.1], "range": [8.8, 7.2, 6.1], "range_without_RPBE": [2.7, 2.2, 1.8]}}}, "in_rev-vdW-DF2": {"apart": {"AlH(N(CH3)3)*": "Al to 3 Ir; H to 1 Ir", "AlH*": "Al to 3 Ir", "N(CH3)3*": "N to 1 Ir"}, "along_the_path": {"before": {"eV_against_the_top_on_the_structures_mesh": -0.68, "parting_Al1–N6_Å": 2.08, "bonded": "Al to 3 Ir"}, "top": {"eV_against_the_top_on_the_structures_mesh": 0.0, "parting_Al1–N6_Å": 3.51, "bonded": "Al to 3 Ir"}, "after": {"eV_against_the_top_on_the_structures_mesh": -0.39, "parting_Al1–N6_Å": 3.94, "bonded": "Al to 3 Ir; N to 1 Ir"}}, "at_the_top": {"bonds_to_the_slab_Å": {"Al1–Ir(s)": [2.48, 2.49, 2.57]}, "own_bonds_Å": {"C2–N6": 1.46, "N6–C7": 1.46, "N6–C11": 1.46, "Al1–H15": 1.58}, "bader_charge_e": 1.37, "bader_charges_e": {"Al1": 2.0, "C2": 0.33, "N6": -0.96, "C7": 0.33, "C11": 0.32}, "work_function_eV": {"clean": 5.75, "with_it": 5.01}, "d_band_centre_of_the_bonded_atoms_when_clean_eV": -2.13, "largest_move_of_a_slab_atom_Å": 0.08, "wavenumbers_cm-1": "50i 38 41 72 95 105 133 161 253 266 296 339 374 402 415 418 489 816 1017 1018 1031 1077 1079 1151 1244 1253 1381 1388 1411 1418 1420 1422 1438 1444 1452 1896 2830 2831 2840 2930 2950 2983 2993 3001 3031", "structure_Å": "Al1 0.00 0.00 1.96; C2 3.85 0.78 3.67; H3 3.60 -0.29 3.69; H4 4.49 1.01 4.55; H5 4.42 0.98 2.75; N6 2.62 1.57 3.68; C7 1.85 1.32 4.89; H8 2.41 1.64 5.80; H9 1.62 0.25 4.99; H10 0.90 1.88 4.86; C11 2.91 2.99 3.55; H12 3.50 3.17 2.64; H13 3.47 3.38 4.42; H14 1.97 3.56 3.46; H15 -0.23 -0.15 3.51; Ir(s) -1.49 -0.85 0.04; Ir(s) -0.09 1.60 0.05; Ir(s) 1.34 -0.86 0.05"}}, "doubts": ["Some of these results are doubtful; see the notes after them."], "notes_on_the_results": {"doubts": ["AlH(N(CH3)3)* is 0.73 eV higher in rev-vdW-DF2 in the lowest pose found with no bond past the usual limit."]}, "run_times": ["a search for a fragment's poses with the learned potential PET-MAD (111 atoms): 740 s on 16 vCPUs (AMD EPYC).", "a search for a step's saddles with the learned potential PET-MAD, 2 runs (111 atoms): 1,638 to 2,377 s each on 16 vCPUs (AMD EPYC, Intel Xeon).", "rev-vdW-DF2 search for a saddle and its ends in our DFT code, with the learned potential PET-MAD choosing the steps, 4 runs (111 atoms): 794 to 2,232 s each on 16 vCPUs (AMD EPYC, Intel Xeon).", "rev-vdW-DF2 relaxation of a slab in our DFT code (96 atoms): 58 s on 16 vCPUs (AMD EPYC).", "rev-vdW-DF2 single point on a slab in our DFT code, with a search for lower electronic states, 3 runs (96 to 111 atoms): 37 to 1,140 s each on 16 vCPUs (AMD EPYC, Intel Xeon).", "r²SCAN+rVV10 single point on a slab in our DFT code, with a search for lower electronic states, 2 runs (96 to 111 atoms): 250 to 276 s each on 16 vCPUs (AMD EPYC).", "optB88-vdW single point on a slab in our DFT code, with a search for lower electronic states, 2 runs (96 to 111 atoms): 70 to 94 s each on 16 vCPUs (AMD EPYC).", "RPBE single point on a slab in our DFT code, with a search for lower electronic states, 2 runs (96 to 111 atoms): 52 to 106 s each on 16 vCPUs (AMD EPYC, Intel Xeon).", "searches for saddles and their ends with a learned potential, and not DFT (111 atoms): 13 s on one shared H100.", "rev-vdW-DF2 force constants of an adsorbate by finite differences in our DFT code, 3 runs (111 atoms): 779 to 1,492 s each on 16 vCPUs (AMD EPYC, Intel Xeon)."]}